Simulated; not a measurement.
{"formula": "Rh6IrPd", "space_group": "P4/mmm", "property": "relaxed structure and formation energy", "method": {"name": "r²SCAN", "program": "dft", "known_error": "On alloys and other crystals with few anions or none in our tests, it missed measured formation enthalpies by 0.05 eV per atom and volumes by 1.5% on average. Its competing phases and elements may have used any of our builds. Put on one zero, their energies agreed within 0.13 meV per atom in nine of ten, but about one magnetic run in fifty ended in another state."}, "notes": ["A learned potential took the relaxation's first steps, and DFT finished it. No distortion of lower symmetry was looked for, except any that an order of spins or orbitals brings, so the crystal may be unstable against one.", "The values with spin–orbit coupling rest on a further run, with no atom moved. All the others leave it out.", "The hull is built from a list of measured and predicted phases of these elements, in the same method. Most of those were relaxed by a learned potential and then loosely by DFT, which in a few left the potential's cell as it was.", "In our tests the cohesive energies of 22 transition metals missed by 0.4 eV per atom on average, and a compound carries its elements' errors in proportion.", "The states at the Fermi level are averaged over about 0.1 eV.", "A label such as Rh1 counts that element's sites, in the structure's order.", "The formation energy is relative to fcc Rh, fcc Ir and fcc Pd (ferromagnetic in r²SCAN, unlike the real metal; the moments lower that metal by about 10 meV per Pd atom).", "Our list of phases has no other structure of this formula, so none was compared."], "values": {"formation_energy_eV_per_atom": 0.02, "energy_above_hull_meV_per_atom": 31, "cohesive_energy_eV_per_atom": 5.46, "band_gap_eV": 0.0, "states_at_fermi_level_per_eV_per_atom": 1.12, "unenhanced_sommerfeld_coefficient_mJ_per_K2_per_mol_of_atoms": 2.64, "density_g_per_cm3": 13.67, "volume_Å3_per_atom": 13.91, "magnetic_order": "none", "formation_energy_with_spin_orbit_eV_per_atom": 0.015, "band_gap_with_spin_orbit_eV": 0.0, "states_at_fermi_level_with_spin_orbit_per_eV_per_atom": 1.12, "dimensions_of_bonding": 3, "is_polar": false, "nearest_neighbours_Å": {"Rh–Ir": 2.67, "Rh–Rh": 2.67, "Rh–Pd": 2.7}, "neighbours": {"Rh1": "8 Rh at 2.67 Å and 4 Ir at 2.70 Å [cuboctahedron]", "Rh2": "4 Pd at 2.70 Å and 8 Rh at 2.73 Å [cuboctahedron]", "Rh3": "8 Rh (2 at 2.67, 4 at 2.70 and 2 at 2.73 Å), 2 Ir at 2.67 Å and 2 Pd at 2.73 Å [cuboctahedron]", "Ir": "12 Rh (8 at 2.67 and 4 at 2.70 Å) [cuboctahedron]", "Pd": "12 Rh (4 at 2.70 and 8 at 2.73 Å) [cuboctahedron]"}, "shortest_distances_of_other_pairs_Å": {"Ir–Ir": 3.82, "Pd–Pd": 3.82, "Ir–Pd": 3.82}, "lowest_mixture_of_other_formulas": [{"formula": "Rh4Ir", "space_group": "I4/m", "share_of_atoms": 0.625, "formation_energy_eV_per_atom": -0.018, "structure_is_from": "Alexandria"}, {"formula": "Rh", "share_of_atoms": 0.25}, {"formula": "Pd", "share_of_atoms": 0.125}], "energy_above_that_mixture_meV_per_atom": 31}, "structure": {"cell": {"a": 3.816, "c": 7.644}, "sites": [["Rh", "1a", 0, 0, 0], ["Rh", "1b", 0, 0, 0.5], ["Rh", "4i", 0, 0.5, 0.2449], ["Ir", "1c", 0.5, 0.5, 0], ["Pd", "1d", 0.5, 0.5, 0.5]], "relaxed_in": "r²SCAN", "before_relaxation": {"source": "a calculated one from the Alexandria database", "space_group": "P4/mmm", "cell": {"a": 3.853, "c": 7.73}, "sites": [["Rh", "1a", 0, 0, 0], ["Rh", "1b", 0, 0, 0.5], ["Rh", "4i", 0, 0.5, 0.2446], ["Ir", "1c", 0.5, 0.5, 0], ["Pd", "1d", 0.5, 0.5, 0.5]]}}, "notes_on_the_results": {"notes": ["No lower state came from starting with parallel or opposed spins."]}, "run_times": {"relaxation_and_ground_state": ["The learned potential PET-MAD, first guess at the structure, which DFT may not use (8 atoms): 17 s on 4 vCPUs (AMD EPYC).", "r²SCAN single point, 19 runs (8 atoms): from 8 s (72 k-points, spin-polarised) to 17 s (294 k-points, spin-polarised, light settings) on 4 vCPUs (AMD EPYC), summing to 4.0 min.", "r²SCAN relaxation (8 atoms, 384 k-points, 4 steps): 13 s on 4 vCPUs (AMD EPYC).", "r²SCAN relaxation (8 atoms, 810 k-points, 4 steps): 11 s on 16 vCPUs (AMD EPYC).", "r²SCAN single point with band energies (8 atoms, 384 k-points, bands at 175 k-points): 17 s on 4 vCPUs (AMD EPYC).", "r²SCAN single point with density of states (8 atoms, 216 k-points, 1,728-point k-mesh for the density of states): 20 s on 4 vCPUs (AMD EPYC).", "r²SCAN+SOC single point with density of states (8 atoms, 216 k-points, 1,728-point k-mesh for the density of states): 21 s on 16 vCPUs (AMD EPYC).", "Together these used 29 vCPU-minutes."]}}